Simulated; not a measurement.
{"step": "RhF6* → RhF5* + F*", "covered_by": "Si*, 10 in the cell, or 9.9 a nm²", "face": "Rh(111)", "about": "Part of a network of reactions for the thermal atomic layer deposition of Rh on itself. The slab was cut from the crystal at rev-vdW-DF2's lattice (a = 3.811 Å), and is 6.6 Å thick, with its lowest 50% of atoms held. In rev-vdW-DF2's tests of this slab with Cl, CO and an adatom, a finer k-mesh than the energies' moved an energy of adsorption by up to 0.01 eV (0.6%), a wider cell (where the site was the same) by 0.04 eV (2.1%), and more held layers by 0.06 eV (3.0%), where the percentages are of those energies' mean size. The clean slab has no moment in rev-vdW-DF2, but r²SCAN+rVV10 has a magnetic state that is 3 meV an atom lower, which isn't used.", "method": "Plane-wave PAW DFT in our DFT code. rev-vdW-DF2 made the structures and vibrations, from starts that learned potentials proposed, and r²SCAN+rVV10, optB88-vdW and RPBE are single points on those structures. optB88-vdW is close kin to rev-vdW-DF2, so their agreement shows little. RPBE has no dispersion, so it binds large fragments too weakly, to the slab and to each other. A star marks what is adsorbed. Energies are electronic, with no zero-point energy unless they say so. PET-MAD ran with D3 dispersion. The slab is Rh64, with its lowest 32 atoms held, in a cell of 1.01 nm² by 25 Å, with a dipole correction. Its k-mesh is 2×2 shifted for structures and 3×3 shifted for energies, which are extrapolated from a Gaussian smearing of 0.2 eV. Each energy had a search for lower electronic states. rev-vdW-DF2's also tested for a magnet, and the other methods have spin only where it found one. In a bond or a structure the slab's atoms are marked (s) and the layer's (l), and z is from the slab's highest atom under the layer alone. Atoms count as bonded within 1.22 times the sum of their covalent radii plus 0.1 Å, and hollows of different stacking aren't told apart. Wavenumbers are with the slab held still, so by the reduced mass the stretch of a bond to one of its atoms is too low, by up to about half where that atom is much the lighter. The layer is held still too, so the stretch of a heavy atom's bond to one of its light atoms can be several times too low. The layer serves as the surface. Its atoms stay near their places in the lowest arrangement found in which all touch the slab, and none of the slab's moves by over about 1.8 Å. Each energy is taken against that layer alone. Whatever the equation names is added to the whole layer. Whether such a layer would form, or last at a process's temperature, isn't tested here. Each reactant and product is at its lowest found, in a cell of its own with the whole layer.", "the_layer_alone_in_rev-vdW-DF2": {"copies_by_their_bonds": {"Si to 3 Rh": 10}, "contacts_of_bonding_length_between_copies": {"Si–Si": 10}}, "search": "The learned potential PET-MAD began 18 scans and 40 guesses with the bonds half made, and refined the lowest. DFT tried 3 of its lowest paths, and a lower one may exist. Moves between sites are taken to be faster than the step.", "known_errors": ["Against 15 barriers of small molecules on Ru, Rh, Ir and NiAl, derived from measurements (three are those of functionals that match molecular beams, one of them RPBE), the mean absolute error was 0.41 eV (46% of the mean size) in rev-vdW-DF2, 0.50 (55%) in r²SCAN+rVV10, 0.35 (39%) in optB88-vdW and 0.16 (18%) in RPBE. On average rev-vdW-DF2 put the 7 from the gas 0.56 eV (77%) too low, the 5 splittings on the surface 0.29 eV (31%) too low and the 3 recombinations 0.28 eV (22%) too high. In rev-vdW-DF2, 29 differences between them of over 0.2 eV (0.87 on average) were 58% off, and 86% had the right sign. So rev-vdW-DF2 missed our pass mark (0.2 eV and 25%, with differences under 50% off and 85% right in sign). RPBE met it. Trends between faces are barely tested. No measured case had a halogen, a precursor or a large ligand, or was on Mo or a silicide.", "In all 26 whole reactions that were checked against tabulated enthalpies (of metal halides, carbonyls and RuO₄), all four methods put the way from the gaseous precursor to the film too far uphill, by a mean 1.6 to 1.9 eV a molecule (47% to 57% of the mean size). Their spread doesn't show this error, and how it's shared among the steps is unknown.", "That check is of clean faces. Among spectators only two values were checked, water's binding among O on Ru and CO's barrier to burning among O on Rh (with 0.44 of a layer, against the measured 0.5), and the mean absolute error was 0.18 eV (20% of the mean size) in rev-vdW-DF2, 0.33 (37%) in r²SCAN+rVV10, 0.18 (21%) in optB88-vdW and 0.27 (30%) in RPBE. These are too few for a pass.", "A lower arrangement may exist. A fragment that is no step's reactant has seldom had such a start.", "Of 161 random states and tops on covered faces, a search twice as long from another seed found one lower by over 0.1 eV for 29 (18%), by 1.12 eV at most, and only a higher one for 25. It found one for 1 of the 2 that had none.", "In 14 random cases with no spin in the narrower cells, VASP's r²SCAN+rVV10 gave the saddles' heights over their two ends within 0.008 eV of this program's on average (1.0% of their mean size), and 0.04 eV at worst."], "outcome": "The top is a saddle that was converged on DFT's forces, with a negative curvature along its mode. DFT relaxations from its two sides gave the structures before and after it. Those could stop at 0.05 eV/Å, so either may be a shelf and no true minimum.", "top_above_the_reactants_eV": {"covered": {"rev-vdW-DF2": 0.04, "r²SCAN+rVV10": 0.1, "optB88-vdW": 0.04, "RPBE": 0.02, "range": "0.08 eV, of values near zero (0.06 eV without RPBE)"}, "clean": {"rev-vdW-DF2": 0.32, "r²SCAN+rVV10": 0.07, "optB88-vdW": 0.3, "RPBE": 0.77}}, "top_above_the_free_molecule_eV": {"covered": {"rev-vdW-DF2": -7.34, "r²SCAN+rVV10": -8.31, "optB88-vdW": -7.52, "RPBE": -6.49, "range": "1.82 eV, 25% of their mean size (0.97 eV without RPBE)", "signs": "agree"}, "clean": {"rev-vdW-DF2": -3.76, "r²SCAN+rVV10": -4.65, "optB88-vdW": -4.01, "RPBE": -2.29}}, "rise_of_the_top_from_the_clean_face_eV": {"rev-vdW-DF2": -3.57, "r²SCAN+rVV10": -3.66, "optB88-vdW": -3.51, "RPBE": -4.19, "range": "0.68 eV, 18% of their mean size (0.15 eV without RPBE)", "signs": "agree"}, "rates": {"about": "By transition-state theory, at kT/h over the highest in free energy of the top and the two sides, with no tunnelling, diffusion or count of equivalent paths. Where two fragments meet, a constant is per site, and is to be multiplied by both coverages. The adsorbate's atoms vibrate harmonically on a rigid slab, with imaginary modes and those under 50 cm⁻¹ raised to that, which understates the entropy of what is loosely bound. They leave out the layer's own vibrations and the entropy of its arrangements. The products apart have no energy here, so no rise to them is counted.", "°C": [200, 300, 400], "forward": {"rev-vdW-DF2_zero_point_change_to_the_top_eV": -0.02, "rev-vdW-DF2_prefactor_over_the_top_at_300_°C_per_s": "7.6e+12", "log10_rate_constant_per_s": {"rev-vdW-DF2": [12.7, 12.7, 12.8], "r²SCAN+rVV10": [12.0, 12.2, 12.3], "optB88-vdW": [12.7, 12.7, 12.8], "RPBE": [12.9, 12.9, 12.9], "range": [0.9, 0.7, 0.6], "range_without_RPBE": [0.7, 0.5, 0.5]}}, "from_the_gas": {"about": "Of an ideal gas that is trapped at every collision, and then either leaves or takes this step, on 15 sites a nm².", "collisions_per_site_and_s_at_10_Pa": [5500.0, 5000.0, 4600.0], "log10_chance_per_collision": {"rev-vdW-DF2": [0.0, 0.0, 0.0], "r²SCAN+rVV10": [0.0, 0.0, 0.0], "optB88-vdW": [0.0, 0.0, 0.0], "RPBE": [0.0, 0.0, 0.0], "range": [0.0, 0.0, 0.0], "range_without_RPBE": [0.0, 0.0, 0.0]}}}, "in_rev-vdW-DF2": {"apart": {"RhF6*": "Rh to 1 Si; F to 1 Si (×3)"}, "along_the_path": {"before": {"eV_against_the_top_on_the_structures_mesh": -0.02, "parting_Rh1–F7_Å": 2.33, "bonded": "Rh to 1 Si; F to 1 Si (×3)"}, "top": {"eV_against_the_top_on_the_structures_mesh": 0.0, "parting_Rh1–F7_Å": 2.46, "bonded": "Rh to 1 Si; F to 1 Si (×3)"}, "after": {"eV_against_the_top_on_the_structures_mesh": -2.98, "parting_Rh1–F7_Å": 2.95, "bonded": "Rh to 2 Si; F to 1 Si (×4)"}}, "at_the_top": {"bonds_to_the_slab_Å": {"Rh1–Si(l)": [2.65], "F5–Si(l)": [1.63], "F6–Si(l)": [1.67], "F7–Si(l)": [1.62]}, "own_bonds_Å": {"Rh1–F2": 1.86, "Rh1–F3": 1.88, "Rh1–F4": 1.87, "Rh1–F6": 2.21}, "bader_charge_e": -2.61, "bader_charges_e": {"Rh1": 1.38, "F2": -0.49, "F3": -0.49, "F4": -0.48, "F5": -0.85, "F6": -0.82, "F7": -0.85}, "work_function_eV": {"the_layer_alone": 5.16, "with_it": 6.52}, "wavenumbers_cm-1": "76i 24 57 59 85 91 112 120 179 181 190 195 199 208 278 530 563 584 601 609 622", "structure_Å": "Rh1 0.00 0.00 4.18; F2 -1.54 -0.55 5.07; F3 0.26 1.71 4.89; F4 1.29 -1.08 4.99; F5 -1.83 1.37 3.27; F6 1.82 0.63 3.09; F7 -0.45 -2.26 3.33; Si(l) 0.94 0.28 1.71; Si(l) -1.98 1.63 1.67; Si(l) -0.58 -2.26 1.71"}}, "notes": ["RhF6* is taken as it lands from the gas, with no full bond from its Rh to the slab. A form with one may be much lower, and may be the one in which it lands on another face.", "Past the top further bonds part, to give RhF4* + 2 F*, so the path doesn't end at the equation's products."], "doubts": ["Some of these results are doubtful; see the notes after them."], "notes_on_the_results": {"doubts": ["In rev-vdW-DF2 3 of 5 starts of RhF6* didn't stay as they were. The lowest of those became Rh* + 6 F*, 7.48 eV below the given state, which may be short-lived.", "On PET-MAD 72 of 112 starts of RhF6* broke up, so it may split as it lands. Its state is only the lowest that stayed whole.", "RhF6* on the clean face has a moment, but r²SCAN+rVV10 would make the whole slab a magnet. So that method ran without spin, and its energy includes rev-vdW-DF2's change with spin, of -0.07 eV."]}, "run_times": ["a search for a fragment's layers with the learned potential PET-MAD (84 atoms): 1,274 s on 16 vCPUs (AMD EPYC).", "anneals by molecular dynamics, and relaxations with a learned potential, and not DFT (74 atoms): 108 s on one shared H100.", "relaxations with a learned potential, and not DFT (74 atoms): 1 s on one shared H100.", "rev-vdW-DF2 relaxation of a slab in our DFT code, 4 runs (74 atoms): 38 to 57 s each on 16 vCPUs (AMD EPYC).", "rev-vdW-DF2 single point on a slab in our DFT code, with a search for lower electronic states, 4 runs (74 to 81 atoms): 53 to 804 s each on 16 vCPUs (AMD EPYC, Intel Xeon).", "a search for a fragment's poses with the learned potential PET-MAD (81 atoms): 1,530 s on 16 vCPUs (Intel Xeon).", "a search for a step's saddles with the learned potential PET-MAD (81 atoms): 1,926 s on 16 vCPUs (AMD EPYC).", "rev-vdW-DF2 search for a saddle and its ends in our DFT code, with the learned potential PET-MAD choosing the steps (81 atoms): 2,086 s on 16 vCPUs (AMD EPYC).", "r²SCAN+rVV10 single point on a slab in our DFT code, with a search for lower electronic states, 2 runs (74 to 81 atoms): 262 to 290 s each on 16 vCPUs (Intel Xeon).", "optB88-vdW single point on a slab in our DFT code, with a search for lower electronic states, 2 runs (74 to 81 atoms): 72 to 98 s each on 16 vCPUs (Intel Xeon).", "RPBE single point on a slab in our DFT code, with a search for lower electronic states, 2 runs (74 to 81 atoms): 48 to 170 s each on 16 vCPUs (AMD EPYC, Intel Xeon).", "rev-vdW-DF2 force constants of an adsorbate by finite differences in our DFT code, 2 runs (81 atoms): 527 to 1,134 s each on 16 vCPUs (AMD EPYC, Intel Xeon)."]}